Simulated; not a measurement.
{"formula": "Sr3CeTh2N6", "space_group": "C2/m", "property": "orbital make-up of the electronic states", "method": {"name": "r²SCAN, with Löwdin's projections of the states", "program": "our DFT code", "known_error": "In our tests on 61 crystals, our DFT code and VASP agreed within 0.05 eV on a centre and 1 point on a share nine times in ten, but another choice of orbitals often changes a share by 10 to 60% of itself, and typically moves a centre by 0.1 eV, or by 0.3 for an early metal's d and 0.7 for a metal's p."}, "notes": ["Our DFT code projects the states on free atoms' orbitals, made orthogonal by Löwdin's method, and our own script averages over energy, so counts and shares are approximate.", "A shell's centre is the mean energy of the middle 80% of its filled states, over all its element's atoms, and its marks are the means around their 10% and 90% points. Its count includes its share of the bonds, so a formally empty shell has one too.", "What a shell has below the lowest energy that is counted, as in the 2s bands of N, O and F, is left out, so its count can be short.", "Energies are from the valence-band top, and states are counted down to −12 eV. A shell may have gaps between its marks, so its centre is a mean and needn't be a level. Weight in a distant band can pull a mark far out, and the centre too.", "The shares of the highest filled and the lowest empty state are means over any states that are degenerate with them. Those within 0.3 eV can differ, since a flatter band nearby can outweigh that state.", "In reality the 5f states of Th are much changed by spin–orbit coupling and by correlation, which are left out, so their figures are only a rough guide.", "The rest of the states lies in shells that aren't named, such as most elements' outer s, or in no orbital, as between the atoms. Most metals' empty p shells aren't projected on, so their neighbours' counts and shares take in part of that weight.", "The empty d shell of Sr is projected on for the shares, and not for the counts.", "The d shells of Sr, Ce and Th are wide enough to take in part of the neighbours' states, so their weight in the filled states can be too high.", "The f shell of Th is empty in the free atom, so its count is mixed in from other states, and its weight in the filled states depends much on the projection.", "These states are calculated without spin–orbit coupling, which would split Ce 4f, Th 5f and Th 6d.", "The remaining notes are on the crystal's structure and ground state.", "The gap in r²SCAN is typically 20 to 30% too narrow, by our tests.", "With spin–orbit coupling a gap in r²SCAN is usually too narrow, so it needn't be nearer the real one than the gap without."], "values": {"filled_shells": {"Ce 5d": {"electrons_per_atom": 1.8, "centre_eV": -1.81, "lower_mark_eV": -6.6, "upper_mark_eV": -0.7}, "Ce 4f": {"electrons_per_atom": 0.9, "centre_eV": -0.81, "lower_mark_eV": -1.9, "upper_mark_eV": -0.3}, "Th 6d": {"electrons_per_atom": 1.9, "centre_eV": -1.88, "lower_mark_eV": -6.7, "upper_mark_eV": -0.8}, "Th 5f": {"electrons_per_atom": 0.7, "centre_eV": -1.06, "lower_mark_eV": -5.6, "upper_mark_eV": -0.4}, "N 2p": {"electrons_per_atom": 4.2, "centre_eV": -1.27, "lower_mark_eV": -2.4, "upper_mark_eV": -0.4}}, "shares_within_0.3_eV_of_the_valence_band_top_percent": {"N 2p": 76, "Sr 4d": 6, "Th 5f": 3, "Ce 4f": 3, "Th 6d": 2, "Ce 5d": 1, "the rest": 9}, "shares_within_0.3_eV_of_the_conduction_band_bottom_percent": {"Ce 4f": 82, "Sr 4d": 9, "Th 6d": 5, "Ce 5d": 2, "N 2p": 1, "Th 5f": 1, "the rest": 1}, "shares_of_the_highest_filled_state_percent": {"N 2p": 86, "Ce 4f": 1, "Th 5f": 1, "the rest": 12}, "shares_of_the_lowest_empty_state_percent": {"Sr 4d": 55, "Th 6d": 27, "Ce 5d": 13, "N 2p": 3, "the rest": 1}}, "structure": {"cell": {"a": 6.403, "b": 11.091, "c": 6.419, "beta": 109.4}, "sites": [["Sr", "2a", 0, 0, 0], ["Sr", "4g", 0, 0.3355, 0], ["Ce", "2d", 0, 0.5, 0.5], ["Th", "4h", 0, 0.1668, 0.5], ["N", "4i", 0.2404, 0, 0.7093], ["N", "8j", 0.2343, 0.3354, 0.7095]], "relaxed_in": "r²SCAN", "starting_structure": "a calculated one from the Alexandria database"}, "ground_state": {"method": "r²SCAN", "program": "our DFT code", "energy_above_hull_meV_per_atom": 3, "magnetic_order": "none"}, "run_times": {"this_property": ["Our DFT code, r²SCAN single point with density of states, 2 runs (12 atoms, 100 k-points, 1,089-point k-mesh for the density of states): 27 to 37 s each on 16 vCPUs (AMD EPYC).", "Of these, the runs added for the analysis of the shells (methods run: r²SCAN) used 7.2 vCPU-minutes.", "Of these, the runs added for the analysis of the band edges (methods run: r²SCAN) used 9.9 vCPU-minutes.", "A calculation may also rest on runs that weren't added for it."]}}